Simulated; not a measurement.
{"formula": "Nb4VGa3", "space_group": "I4/mcm", "property": "electric field gradients and quadrupole couplings", "method": {"name": "r²SCAN", "program": "dft", "known_error": "In our tests on 74 crystals, none a known magnet or with a U, 83 quadrupole couplings lay typically 10% from the measured ones, but small ones can be far off, and in four salts with nearly degenerate d orbitals Fe's Mössbauer splittings were mostly 1.6 to 3 times too large."}, "notes": ["The gradients are for atoms at rest. Vzz is the tensor's principal value of largest size. A coupling is the size of eQVzz/h, for the isotope's tabulated quadrupole moment Q (Stone, IAEA, INDC(NDS)-0833, 2021). A site's number counts its element's sites in the structure's order.", "The gradients are those of the magnetic state, whose order, uneven filling of the orbitals or slight distortion can give a site a gradient or an asymmetry that the structure's symmetry forbids. Where it makes a site's atoms differ, the largest is given. An NQR line leaves out the hyperfine field of that order, which would split it."], "caution": "Some of these results are doubtful; see the notes after them.", "structure": {"cell": {"a": 10.194, "c": 4.999}, "sites": [["Nb", "16k", 0.0792, 0.2223, 0], ["V", "4b", 0, 0.5, 0.25], ["Ga", "4a", 0, 0, 0.25], ["Ga", "8h", 0.1581, 0.6581, 0]], "relaxed_in": "r²SCAN", "starting_structure": "a calculated one from the Alexandria database"}, "values": {"sites": {"Nb": {"Vzz_1e21_V_per_m2": -2.49, "asymmetry": 0.46, "isotope": "93Nb", "quadrupole_coupling_size_MHz": 19.3, "highest_NQR_line_MHz": 3.16}, "V": {"Vzz_1e21_V_per_m2": -2.84, "asymmetry": 0.02, "isotope": "51V", "quadrupole_coupling_size_MHz": 3.57, "highest_NQR_line_MHz": 0.764}, "Ga1": {"Vzz_1e21_V_per_m2": 3.76, "asymmetry": 0.01, "Vzz_axis": "along c (towards a neighbouring Ga)", "isotope": "69Ga", "quadrupole_coupling_size_MHz": 15.5, "highest_NQR_line_MHz": 7.77}, "Ga2": {"Vzz_1e21_V_per_m2": 3.44, "asymmetry": 0.07, "Vzz_axis": "along c", "isotope": "69Ga", "quadrupole_coupling_size_MHz": 14.2, "highest_NQR_line_MHz": 7.12}}}, "ground_state": {"method": "r²SCAN", "program": "dft", "energy_above_hull_meV_per_atom": 19, "magnetic_order": "antiferromagnetic"}, "notes_on_the_results": {"notes": ["By Löwdin's projections, Ga1's p orbital along the axis of Vzz holds 0.73 electrons, and the two across it 0.87 each on average; Ga2's p orbital along the axis of Vzz holds 0.85 electrons, and the two across it 0.88 each on average. These counts move charge from anions to cations, so they compare only between sites with like neighbours, and to about 0.03 electron. In our tests an imbalance of under 0.2 electron followed the gradient poorly.", "At Nb and V, a coarser mesh of k-points may change the gradient by up to a quarter, or by 0.04 × 10²¹ V/m² where it is small.", "The remaining notes are on the crystal's structure and ground state.", "Only some starts reach its moments, and DFT often gives such a metal moments that the real one lacks, so this one's may not be real."]}, "run_times": {"this_property": ["r²SCAN single point with electric field gradients, 2 runs (32 atoms, spin-polarised): 69 s (96 k-points) and 97 s (192 k-points) on 16 vCPUs (AMD EPYC).", "r²SCAN single point (32 atoms, 180 k-points, spin-polarised): 2.0 min on 16 vCPUs (AMD EPYC).", "Together these used 77 vCPU-minutes."]}}